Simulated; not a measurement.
{"formula": "Ti4FeCo3", "space_group": "P4/mmm", "property": "magnetic ground state among collinear orders", "method": {"name": "r²SCAN", "program": "dft", "known_error": "On metals of V to Ni other than oxides and halides in our tests, it told rightly whether a magnet has a net moment or is an antiferromagnet in 82 of 96, made strong magnets' net moments 14% too large on average, and gave moments to 13 of 22 that have no magnetic order. Its competing phases and elements may have used any of our builds. Put on one zero, their energies agreed within 0.13 meV per atom in nine of ten, but about one magnetic run in fifty ended in another state."}, "notes": ["The moments are spins alone, and a site's is that within a sphere whose radius is about 0.4 of its atom's shortest bond.", "A label such as Co1 counts that element's sites, in the structure's order.", "The polarisation is averaged over about 0.1 eV.", "Moments that are too large can reverse the polarisation's sign, as they do in iron.", "In our tests r²SCAN made most magnetic metals' net moments too large, a few by over half. A weak moment can be several times too large, and even a large one may not be real."], "caution": "Some of these results are doubtful; see the notes after them.", "values": {"magnetic_order": "ferromagnetic", "kind_of_order_is_decided_in_this_method": true, "net_moment_μB_per_formula_unit": 2.73, "magnetisation_T": 0.3, "site_moments_μB": {"Ti": -0.42, "Fe": 1.49, "Co1": 1.37, "Co2": 1.39, "Co3": 1.39}, "spin_polarisation_at_fermi_level_percent": 62, "list_of_orders": [{"order": "parallel spins", "energy_meV_per_magnetic_atom": 0}, {"order": "spins opposed in none of the Co2–Fe pairs at 2.98 Å, none of the Co1–Co3 pairs at 2.98 Å and half of the Co1–Fe pairs at 2.99 Å", "energy_meV_per_magnetic_atom": 56}, {"order": "spins opposed in none of the Co2–Fe pairs at 2.98 Å, none of the Co1–Co3 pairs at 2.98 Å and all of the Co1–Fe pairs at 2.99 Å (1.1 μB on Fe)", "energy_meV_per_magnetic_atom": 76}]}, "structure": {"cell": {"a": 4.222, "c": 5.971}, "sites": [["Ti", "4i", 0, 0.5, 0.2481], ["Fe", "1a", 0, 0, 0], ["Co", "1b", 0, 0, 0.5], ["Co", "1c", 0.5, 0.5, 0], ["Co", "1d", 0.5, 0.5, 0.5]], "relaxed_in": "r²SCAN", "starting_structure": "a calculated one from the Alexandria database"}, "ground_state": {"method": "r²SCAN", "program": "dft", "energy_above_hull_meV_per_atom": 0}, "notes_on_the_results": {"notes": ["By their coarse meshes of k-points, the list's energies can be several meV off.", "The opposed moments on Ti are too small to count in the order's name, and over 0.5 μB they would make it ferrimagnetic.", "This is the lowest state found from 29 collinear starts. The list's distances and energies, per Fe or Co atom, are from rougher runs with fewer k-points, on the structure relaxed from parallel spins. With the two compared states relaxed and with the full k-points, the best other state lies 55 meV per Fe or Co atom higher. The list leaves out further states, from +82 up."]}}